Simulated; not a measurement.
{"formula": "SrCN2", "space_group": "R-3m", "property": "point defect", "of": {"defect": "interstitial Li"}, "method": {"name": "HSE06 supercell at one k-point, with the atoms held where r²SCAN left them after a search in PBEsol, and corrected for its size", "program": "VASP 6.6.1, with our DFT code for the band gap and the permittivities, and pydefect 0.10.1 for the correction", "known_error": "This sort of defect wasn't checked systematically, but donors' levels deeper than 0.1 eV were 0.3 eV from measured ones on average, and anion vacancies' 0.5 eV."}, "notes": ["Charges from +1 to −1 were calculated, in a supercell of 48 atoms whose images lie 9.7 Å apart. There, at one mean-value k-point, away from Γ, VASP relaxed seven defect structures with PBEsol, and then, with r²SCAN, the best at each charge that the defect held. A relaxation stops, often at its first step in the second functional, once it is predicted to gain under 4 meV more in the first or 8 meV in the second, and that gain is counted. One that runs out of steps may have up to 50 meV left. The size correction (after Kumagai and Oba) uses a static permittivity of 6.2 to 9.5 by axis.", "A charge more negative than 0 would be unusual for this defect, and isn't counted.", "Only its likeliest places were calculated, so a lower one may have been missed. Only the nearest neighbours are listed, so longer bonds may be left out.", "The remaining notes are on the crystal's structure and ground state.", "The gap in r²SCAN is typically 20 to 30% too narrow, by our tests."], "caution": "Some of these results are doubtful; see the notes after them.", "structure": {"cell": {"a": 3.973, "c": 15.095}, "sites": [["Sr", "3a", 0, 0, 0], ["C", "3b", 0, 0, 0.5], ["N", "6c", 0, 0, 0.4185]], "relaxed_in": "r²SCAN", "starting_structure": "a measured one from the Crystallography Open Database"}, "values": {"host_band_gap_eV": 4.38, "stable_charges": null, "transition_levels": null}, "ground_state": {"method": "r²SCAN", "program": "our DFT code", "energy_above_hull_meV_per_atom": 0, "magnetic_order": "none"}, "notes_on_the_results": {"notes": ["VASP then ran HSE06 on three of the defect's structures and on the perfect cell, with the atoms held. Those are the states that were stable in r²SCAN or might become so, and the hybrid hasn't tested any other charge. The valence-band top is the perfect cell's highest level, moved by r²SCAN's step from its k-point to the true top, and the gap of 4.4 eV is HSE06's by our DFT code.", "As the Fermi level rises through the gap, the defect's charge seems to go from +1 to −1. (+1/−1) isn't settled: at a charge of 0, the study in r²SCAN, with self-interaction taken out, traps its electron, and the hybrid binds it less than that study does, and by under 0.6 eV if at all, on a structure from that study. Whatever that state's energy, the charges +1 and −1 cross 4.00 eV above the valence-band top and 0.39 eV below the conduction-band bottom, so the donor level is at least that deep. The charge of −1 may not be stable at all, since the state at a charge of 0 may lie lower.", "Counting from the valence-band top, the study from r²SCAN's energies, in the same gap, has (+1/0) at 3.22 eV. That study's energy at a charge of 0 isn't plain r²SCAN's, whose self-interaction tends to spread a carrier. The trapped electron's energy is taken from its orbital, as calculated in the same structure without that carrier. Not all of that study's levels are settled.", "At a charge of +1, it has 4 N at 2.03 to 2.38 Å. At a charge of −1, it has 2 N at 1.96 to 2.01 Å and 1 C at 2.22 Å.", "With self-interaction taken out, the study in r²SCAN traps an electron 1.17 eV from the conduction-band bottom, at a charge of 0. Methods can differ by half an eV or more on such a carrier, even on one structure.", "At a charge of −1 the defect has more electrons than its kind usually holds. The extra electrons may be trapped on the host's atoms beside it, and no run shows whether they would be lower if trapped far away.", "These further numbers aren't settled. A state at a charge of 0 isn't counted, since a carrier is bound less than in r²SCAN with its self-interaction taken out. If it is counted, then by HSE06's own states, at +1, 0 and −1, the metastable (+1/0) lies 0.22 eV below the conduction-band bottom.", "No starting structure put a second electron into the first one's distortion, so a state with two may lie lower than any here, which would deepen its level or add one.", "HSE06 often makes so wide a gap too narrow, by a few tenths of an eV or, in the widest, by over 2 eV, so levels may lie further from one edge or both than is given, and one just inside the true gap may be missed.", "Another form of this crystal is 1 meV per atom lower, so this one may be unstable to a distortion that this supercell can't hold."]}, "run_times": {"this_property": ["Our DFT code, r²SCAN single point (4 atoms, 196 k-points): 4 s on 4 vCPUs (AMD EPYC).", "Our DFT code, HSE06 single point with band energies (4 atoms, 108 k-points, bands at 2 k-points): 7 s on 16 vCPUs (AMD EPYC).", "Our DFT code, r²SCAN single point with band energies (4 atoms, 320 k-points, bands at 4 k-points): 6 s on 4 vCPUs (AMD EPYC).", "Our DFT code, r²SCAN DFPT Γ-point phonons, permittivity and Born charges with their ground state (4 atoms, 196 k-points, further k-points of its own for the field's response): 16 s on 4 vCPUs (AMD EPYC).", "pydefect, finite-size charge corrections, 13 runs: 2 to 5 s each on 4 vCPUs (AMD EPYC), summing to 41 s.", "Its runs, timed or not, include those on the perfect crystal, and the semilocal search for the defect's structures."]}}